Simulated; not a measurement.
{"title": "Selective deposition: MoO₂Cl₂ [dichlorodioxomolybdenum] on a layer of the inhibitor SiMe₃(NMe₂) [(dimethylamino)trimethylsilane] on amorphous SiO₂ with 4.1 OH per nm²", "layer": {"each_molecule_binds_by": "SiMe₃(NMe₂) + H* → SiC₃H₉* + C₂H₇N", "molecules_in_the_full_cell": 4, "molecules_per_nm2": 2.8, "note": "The layer is taken as given here, whether or not it would form and last at a process's temperature."}, "notation": "A star marks what is bound to the surface, and an inhibitor's group is written as its formula in square brackets.", "series": [{"series": "Selective deposition: MoO₂Cl₂ [dichlorodioxomolybdenum] on a layer of SiMe₃(NMe₂) [(dimethylamino)trimethylsilane] on each surface", "what_changes": "the surface"}, {"series": "Selective deposition: each precursor on a layer of SiMe₃(NMe₂) [(dimethylamino)trimethylsilane] on amorphous SiO₂ with 4.1 OH per nm²", "what_changes": "the precursor"}, {"series": "Selective deposition: MoO₂Cl₂ [dichlorodioxomolybdenum] on a layer of each inhibitor on amorphous SiO₂ with 4.1 OH per nm²", "what_changes": "the inhibitor"}], "method": {"slab": "The slab was cut from a glass that the learned potential PET-MAD-S 1.6 quenched from the melt, and that r²SCAN+rVV10 relaxed to zero stress. Its lower part is held, and the cut bonds there are capped with H or OH. That potential chose which silanols to condense, and annealed the top, and r²SCAN+rVV10 then chose among several forms. Learned potentials proposed the layer's packing. For this record DFT relaxed all but the 34 held atoms of the slab's 149 (Si₃₃C₁₂H₄₄O₆₀), in a periodic cell of 12.05 by 12.04 Å at 91° (1.45 nm²) that is 27.5 Å high. Those atoms and that height are the full layer's.", "dft": "Plane-wave PAW DFT, with a cutoff of 540 eV (around which the plane waves fade out), the Γ point alone, Gaussian smearing of 0.01 eV and a dipole correction. Each gas is one molecule in a box, at the same cutoff. Structures were converged on r²SCAN+rVV10's own forces, to 0.05 eV/Å, or at worst 0.1, unless a doubt says otherwise, by our optimiser, in which a learned potential only chooses the next point. Each energy is then a single point with a search for lower electronic states, magnetic ones included. The values in HSE06-D3(BJ), optB88-vdW, rev-vdW-DF2 and ωB97M-V are such single points on r²SCAN+rVV10's structures, and not those methods' own minima or saddles.", "search": "The structures were proposed by the potential PET-MAD (PET-MAD-S 1.6, learned from r²SCAN without spin), with D3(BJ) added. For binding, the whole precursor was dropped on the layer from up to 32 starts, and the lowest were briefly annealed with the layer. A reaction's own start counts as bound too, unless the potential's way in to it has a hump that would hinder it. A lower start behind such a hump is noted, or listed as a reaction if it binds by over 1.8 eV. Each search's energies count from the lowest, in DFT, of a few forms of the layer alone, among them any lower one that it had itself made. These reactions were searched, unless a note says otherwise: up to three sorts with the face itself, at the roomiest places that the layer leaves, and the likeliest of a few sorts of attack on the inhibitor. For each, the precursor was lowered into the layer from up to 32 starts, held with its bonds half made, and annealed. The lowest structures were climbed to saddles, or scanned along those bonds. Where the top was low, the precursor was also drawn back out by stages, to look for a higher point on its way in. DFT then converged the best path's top and its products, but didn't follow the path between them. A saddle has a negative curvature in DFT along the reacting bonds, and may have soft unstable motions besides. Where none was reached, the top is a structure that springs held, without the springs' energy, which can lie above or below the true saddle. Where the way in has a top too, the values are for the one whose free energy at 500 K is estimated to be higher, and each rate takes whichever is higher by its own method and temperature. A second learned potential also annealed some of the best structures, and its structure is used where DFT found that clearly lower. A lower pose or path, or another reaction altogether, may exist.", "states": "All of these are r²SCAN+rVV10's, unless a key names another method. An atom's number is its place in the cell, and a bonded neighbour is any atom within about 1.3 times the sum of the covalent radii, which at a saddle can be a mere contact. Energies count from the surface before the step, with any arriving gas far away. A slab's gap and edges are those of the whole thin slab at its k-points, surface states and underside included, so they aren't the material's own. The dipole is the whole cell's, and is positive where its positive end is on top. The room above a site is the mean distance to the inhibitors' nearest heavy atom from points 1.5, 3 and 4.5 Å above it, each counted up to 6 Å. Positions are those of the precursor and the atoms that hold it, with the vacuum along +z.", "rates": "Rates are by transition-state theory, from each named method's energies on r²SCAN+rVV10's structures, with a value for each temperature. The spread is the range of the methods' logarithms. rev-vdW-DF2 and optB88-vdW are close kin, so their agreement shows little. Gases are ideal, with their translation, rigid rotation, symmetry number and spin. Calculated vibrations are r²SCAN+rVV10's harmonic ones, of the whole molecule and of the surface's light atoms that it engages. A small imaginary one counts as real, and any under 50 cm⁻¹ is raised to that. Estimated vibrations come from a rule of ours, which turns a gas's rigid motions into soft vibrations and is fitted to calculated ones, so their prefactors are only typical ones. On 919 calculated states, most of them outside that fit, it misses the free energy's thermal part by 12% on average (about 13-fold in a rate at 280 °C), and by far more with bulky ligands, so it's shifted to match a like calculated state where there is one. Every site is taken to cover 0.2 nm², to match the calculated one, to ignore its neighbours and to trap each molecule that strikes it while it's empty. Desorption follows from that by detailed balance. “At once” marks a constant over kT/h, about 10¹³ s⁻¹, where this theory fails and no spread is given. A reaction's rate is how fast an unreacted site is converted for good, if that were its only reaction. A product can fall back until its by-product leaves, or until a further step uses it up, which is assumed to take a second. Only the time that a site spends unreacted is counted, so a rate can exceed that step's. The rate includes the wait for a molecule, so it can't exceed the collisions, and methods that all reach that limit may still differ on the barrier. Tunnelling, other conformers and a weakly bound molecule's free gliding are left out, so the spread isn't the whole error. These are single steps on an ideal face, and not rates of growth."}, "known_errors": ["This method's transition states missed our check against measurements: r²SCAN+rVV10 put 18 of 19, mostly of small molecules on silicon and metals, lower against the gas than experiments do, and was off by 0.38 eV on average (76% of their mean size, or 3.7 decades in a rate at 250 °C), and rev-vdW-DF2 by 0.30 eV (59%). A second check judged r²SCAN+rVV10's mean errors by pass marks that we fixed beforehand. Its measurements are mostly of small molecules, and its desorptions mostly of weakly bound ones, near 200 K. The 55 free-energy barriers to desorption from metals were 22% off, mostly too high, which passes, but is no better than guessing one value for all (rev-vdW-DF2 was 30% off, mostly too low, and misses). Without Au and Ag r²SCAN+rVV10's error is 32%, which would miss. The 31 on bare oxides and graphite were 18% off, which passes (rev-vdW-DF2 was 29% off, and misses). The 20 prefactors of desorption were 1.5 decades off, mostly too high, which only just passes, but is no better than guessing one value for all. The 16 free-energy barriers to a first reaction on metals were 26% off, mostly too low, which misses (rev-vdW-DF2 was 26% off, mostly too low, and misses). The 14 free-energy barriers to a layer's decomposition on metals were 51% off, mostly too high, which misses, and is no better than guessing one value for all (rev-vdW-DF2 was 50% off, and misses). The worst was four times too high, in a perfect layer that left its fragments no free site, and 3 more layers gave no value. The 10 chances that a precursor reacts at a collision were 4.2 decades off, too high in 8, which misses, and is no better than guessing one value for all (rev-vdW-DF2 was 4.0 decades off, too high in 8, and misses). About half of those references are our estimates from the dose that saturates a face, whereas the calculation is for its best site. The 12 chances that H₂ or CH₄ reacts at a collision with a metal were 1.6 decades off, too high in 12, which passes (rev-vdW-DF2 was 1.0 decades off, too high in 10, and passes). The 43 full layers' densities were 27% off, which misses. On metals the outcome was right for 42 of 43 molecules that react on heating, and 18 of 27 that leave whole, which misses. Another 5 of its slowest cases hadn't ended. No rate was checked for a precursor of Mo, Ru or Hf, on a native oxide, or for any precursor on a layer.", "The layer is one packing in a small periodic cell, on an ideal slab, and a missing molecule repeats in every cell. A real layer has a range of gaps, and boundaries and dirt, and can spread aside to make room. A co-reactant can also change it, as by hydrolysing a silane's remaining ligands. So these numbers don't say whether a real film grows. No barrier in a layer has been checked against a measurement.", "Forty cases on layers were searched again, from another seed and with twice the effort. In r²SCAN+rVV10, 76 bound states moved by 0.06 eV on average (5% of the binding), and three were lower by 0.2 to 0.9 eV. 126 reactions' tops moved by 0.15 eV (13% of their mean distance from the gas's level): 12 were lower by 0.2 to 1.3 eV, and 14 higher by 0.2 to 1.0. So the fastest rate at 250 °C moved over a hundredfold on 17 of 75 faces. Both searches share their potentials and their rules for sites, and can miss the same path.", "Outside the rates, energies are electronic ones, extrapolated to no smearing, with no zero-point, thermal or entropy terms and no spin–orbit coupling. They hold for this slab and coverage, and the slab's size wasn't varied for this case.", "These are calculated steps on ideal slabs, and no forecast of whether or where a film grows, even where the methods agree. A rule that we built on such steps called 22 of 50 published cases of selective deposition rightly (44%), where always saying “no selectivity” gets 25.", "The SiO₂ slab isn't in its lowest form. The values here count from the slab as it was prepared, unless they say otherwise."], "doubts": ["This is one patch of 1.5 nm² of one glass, whose sites differ from each other and from other patches'. It has strained small rings, and hollows about 5 Å deep."], "on_the_full_layer": {"the_layer_alone": {"room_above_the_roomiest_site_Å": 3.2, "gap_eV": {"r²SCAN+rVV10": 5.7, "HSE06-D3(BJ)": 6.59}, "band_edges_from_the_vacuum_eV": {"r²SCAN+rVV10": {"highest_filled": -6.93, "lowest_empty": -1.22}, "HSE06-D3(BJ)": {"highest_filled": -7.57, "lowest_empty": -0.97}}, "dipole_e_Å": 0.06}, "binding": {"value": {"quantity": "adsorption energy of the whole precursor, which is negative where it binds", "eV": {"r²SCAN+rVV10": -0.44, "HSE06-D3(BJ)": -0.59, "optB88-vdW": -0.57, "rev-vdW-DF2": -0.37, "ωB97M-V": -0.48}, "agreement": "The slab's 5 methods with dispersion agree on the sign, and span 0.22 eV, or 50% of r²SCAN+rVV10's value."}, "held_by": "no bond or hydrogen bond, going by distances", "shortest_distances_Å": {"its Mo to an inhibitor's H": 3.14}, "height_of_its_Mo_above_the_undisturbed_layer's_highest_heavy_atom_Å": 0.7, "bader_charge_of_the_bound_molecule_e": -0.02}, "reactions": [{"sort": "exchange of its Cl with the face's O–H", "equation": "O–H* + MoO₂Cl₂ → O–MoO₂Cl* + HCl", "outcome": "DFT converged a saddle, which in the learned potential leads from the whole precursor to the products. On the way in between the inhibitors, the potential found no hump that lay above both its own top of the reaction and a level 1.1 eV under the gas.", "values": [{"quantity": "energy of the saddle, from the layer and the gas apart", "eV": {"r²SCAN+rVV10": 0.72, "HSE06-D3(BJ)": 0.7, "optB88-vdW": 0.72, "rev-vdW-DF2": 0.99, "ωB97M-V": 0.68}, "agreement": "The slab's 5 methods with dispersion agree on the sign, and span 0.31 eV, or 43% of r²SCAN+rVV10's value."}, {"quantity": "barrier, from the bound precursor to the saddle", "eV": {"r²SCAN+rVV10": 1.16, "HSE06-D3(BJ)": 1.29, "optB88-vdW": 1.29, "rev-vdW-DF2": 1.36, "ωB97M-V": 1.16}, "agreement": "The slab's 5 methods with dispersion span 0.20 eV, or 17% of r²SCAN+rVV10's value."}, {"quantity": "reaction energy with all the products on the surface, from the layer and the gas apart", "eV": {"r²SCAN+rVV10": 0.08, "HSE06-D3(BJ)": -0.02, "optB88-vdW": 0.05, "rev-vdW-DF2": 0.32, "ωB97M-V": -0.06}, "agreement": "The slab's 5 methods with dispersion disagree on the sign, and span 0.38 eV, about a value near zero."}, {"quantity": "reaction energy with its last product in the gas, from the layer and the gas apart", "eV": {"r²SCAN+rVV10": 0.28, "HSE06-D3(BJ)": 0.2, "optB88-vdW": 0.28, "rev-vdW-DF2": 0.5, "ωB97M-V": 0.13}, "agreement": "The slab's 5 methods with dispersion agree on the sign, and span 0.37 eV, or 132% of r²SCAN+rVV10's value."}], "states": [{"state": "the reaction's top", "energy_eV": 0.72, "lengths_Å": {"H93–Cl153": 1.49, "Mo150–O92": 2.0, "O92–H93": 1.25, "Mo150–Cl153": 2.91}, "height_of_its_Mo_above_the_undisturbed_layer's_highest_heavy_atom_Å": -2.9, "bonded_neighbours_Å": {"O92": "H93 1.25, Si72 1.66, Mo150 2.00", "H93": "O92 1.25, Cl153 1.49", "Mo150": "O152 1.67, O151 1.67, O92 2.00, Cl154 2.27, Cl153 2.91", "Cl153": "H93 1.49, Mo150 2.91"}, "bader_charges_e": {"O92": -1.4, "H93": 0.52, "Mo150": 2.54, "Cl153": -0.57}, "gap_eV": {"r²SCAN+rVV10": 2.92, "HSE06-D3(BJ)": 3.92}, "dipole_e_Å": 0.02}, {"state": "the products on the surface", "energy_eV": 0.08, "lengths_Å": {"H93–Cl153": 1.29, "Mo150–O92": 1.88, "O92–H93": 4.24, "Mo150–Cl153": 5.47}, "height_of_its_Mo_above_the_undisturbed_layer's_highest_heavy_atom_Å": -3.1, "bonded_neighbours_Å": {"O92": "Si72 1.65, Mo150 1.88", "H93": "Cl153 1.29", "Mo150": "O152 1.67, O151 1.68, O92 1.88, Cl154 2.27", "Cl153": "H93 1.29"}, "bader_charges_e": {"O92": -1.38, "H93": 0.31, "Mo150": 2.57, "Cl153": -0.33}, "gap_eV": {"r²SCAN+rVV10": 3.22, "HSE06-D3(BJ)": 4.19}, "dipole_e_Å": 0.12}, {"state": "the surface without what leaves", "energy_eV": 0.28, "lengths_Å": {"Mo150–O92": 1.88}, "height_of_its_Mo_above_the_undisturbed_layer's_highest_heavy_atom_Å": -3.1, "bonded_neighbours_Å": {"O92": "Si72 1.65, Mo150 1.88", "Mo150": "O152 1.68, O151 1.68, O92 1.88, Cl154 2.27"}, "bader_charges_e": {"O92": -1.38, "Mo150": 2.57}, "gap_eV": {"r²SCAN+rVV10": 3.29, "HSE06-D3(BJ)": 4.27}, "dipole_e_Å": 0.26}], "positions_Å": {"the reaction's top": "Si72 8.60 5.62 14.45; O92 7.34 5.78 15.53; H93 7.60 6.01 16.73; Mo150 5.61 6.77 15.66; O151 4.88 6.22 14.25; O152 5.96 8.36 15.33; Cl153 7.26 6.63 18.05; Cl154 3.89 6.82 17.14"}}, {"sort": "an attack across the Si–O bond that anchors the inhibitor", "equation": "O–[C₃H₉Si]* + MoO₂Cl₂ → O–MoOCl₂(O[C₃H₉Si])*", "outcome": "DFT converged a saddle. On the way in between the inhibitors, the potential found no hump that lay above both its own top of the reaction and a level 1.1 eV under the gas.", "doubts": ["Some of these results are doubtful; see the notes after them."], "values": [{"quantity": "energy of the saddle, from the layer and the gas apart", "eV": {"r²SCAN+rVV10": 0.93, "HSE06-D3(BJ)": 1.0, "optB88-vdW": 0.9, "rev-vdW-DF2": 1.13, "ωB97M-V": 0.96}, "agreement": "The slab's 5 methods with dispersion agree on the sign, and span 0.23 eV, or 25% of r²SCAN+rVV10's value."}, {"quantity": "barrier, from the bound precursor to the saddle", "eV": {"r²SCAN+rVV10": 1.38, "HSE06-D3(BJ)": 1.59, "optB88-vdW": 1.47, "rev-vdW-DF2": 1.5, "ωB97M-V": 1.44}, "agreement": "The slab's 5 methods with dispersion span 0.21 eV, or 15% of r²SCAN+rVV10's value."}, {"quantity": "reaction energy with all the products on the surface, from the layer and the gas apart", "eV": {"r²SCAN+rVV10": -0.38, "HSE06-D3(BJ)": -0.37, "optB88-vdW": -0.36, "rev-vdW-DF2": -0.14, "ωB97M-V": -0.29}, "agreement": "The slab's 5 methods with dispersion agree on the sign, and span 0.24 eV, or 63% of r²SCAN+rVV10's value."}], "states": [{"state": "the reaction's top", "energy_eV": 0.93, "lengths_Å": {"Si111–O151": 2.04, "Mo150–O96": 2.21, "Si111–O96": 2.05}, "height_of_its_Mo_above_the_undisturbed_layer's_highest_heavy_atom_Å": -0.5, "bonded_neighbours_Å": {"O96": "Si74 1.65, Si111 2.05, Mo150 2.21", "Si111": "C120 1.86, C116 1.87, C112 1.88, O151 2.04, O96 2.05", "Mo150": "O152 1.68, O151 1.74, O96 2.21, Cl154 2.26, Cl153 2.27", "O151": "Mo150 1.74, Si111 2.04"}, "bader_charges_e": {"O96": -1.55, "Si111": 2.97, "Mo150": 2.54, "O151": -0.98}, "gap_eV": {"r²SCAN+rVV10": 1.75, "HSE06-D3(BJ)": 2.68}, "dipole_e_Å": 0.09}, {"state": "the products on the surface", "energy_eV": -0.38, "lengths_Å": {"Si111–O151": 1.7, "Mo150–O96": 1.9, "Si111–O96": 3.44}, "height_of_its_Mo_above_the_undisturbed_layer's_highest_heavy_atom_Å": -0.6, "bonded_neighbours_Å": {"O96": "Si74 1.63, Mo150 1.90", "Si111": "O151 1.70, C112 1.85, C120 1.86, C116 1.86", "Mo150": "O152 1.67, O151 1.83, O96 1.90, Cl153 2.31, Cl154 2.33", "O151": "Si111 1.70, Mo150 1.83"}, "bader_charges_e": {"O96": -1.37, "Si111": 3.02, "Mo150": 2.63, "O151": -1.25}, "gap_eV": {"r²SCAN+rVV10": 1.82, "HSE06-D3(BJ)": 2.73}, "dipole_e_Å": -0.03}], "notes_on_the_results": {"doubts": ["Its saddle wasn't followed down to the reactants and the products."]}}], "rates": {"celsius": [250, 400, 550], "gas_pressure_Pa": 10, "log10_collisions_with_a_site_per_second": [4.2, 4.2, 4.1], "the_whole_molecule": {"vibrations": "estimated", "entropy_of_adsorption_J_per_mol_K_at_400_C_and_1_bar": -163, "desorption": {"log10_rate_constant_per_second": {"r²SCAN+rVV10": ["at once", "at once", "at once"], "rev-vdW-DF2": ["at once", "at once", "at once"], "optB88-vdW": [12.3, "at once", "at once"], "HSE06-D3(BJ)": [12.1, 13.1, "at once"], "ωB97M-V": ["at once", "at once", "at once"]}}, "log10_share_of_sites_taken_if_it_did_not_react": {"r²SCAN+rVV10": [-9.3, -10.0, -10.5], "rev-vdW-DF2": [-10.1, -10.6, -10.9], "optB88-vdW": [-8.1, -9.1, -9.7], "HSE06-D3(BJ)": [-7.9, -8.9, -9.6], "ωB97M-V": [-9.0, -9.8, -10.2], "spread": [2.2, 1.7, 1.3]}}, "reactions": [{"equation": "O–H* + MoO₂Cl₂ → O–MoO₂Cl* + HCl", "vibrations": "calculated and estimated", "over_its_transition_state_from_the_bound_molecule": {"log10_prefactor_per_second_at_400_C": 11.4, "arrhenius_activation_energy_eV_at_400_C": {"r²SCAN+rVV10": 1.03, "rev-vdW-DF2": 1.23, "optB88-vdW": 1.15, "HSE06-D3(BJ)": 1.15, "ωB97M-V": 1.02}, "log10_rate_constant_per_second": {"r²SCAN+rVV10": [1.5, 3.7, 5.1], "rev-vdW-DF2": [-0.4, 2.2, 3.9], "optB88-vdW": [0.3, 2.8, 4.4], "HSE06-D3(BJ)": [0.3, 2.8, 4.4], "ωB97M-V": [1.6, 3.7, 5.1], "spread": [2.0, 1.5, 1.2]}}, "log10_reverse_rate_constant_per_second": {"r²SCAN+rVV10": [6.6, 8.1, 9.0], "rev-vdW-DF2": [6.3, 7.8, 8.8], "optB88-vdW": [6.3, 7.9, 8.8], "HSE06-D3(BJ)": [5.9, 7.5, 8.5], "ωB97M-V": [5.7, 7.3, 8.4], "spread": [0.9, 0.8, 0.6]}, "desorption_of_its_by_product": "at once", "log10_chance_that_a_colliding_molecule_reacts_before_it_leaves": {"r²SCAN+rVV10": [-12.0, -10.5, -9.5], "rev-vdW-DF2": [-14.7, -12.5, -11.2], "optB88-vdW": [-12.0, -10.5, -9.5], "HSE06-D3(BJ)": [-11.8, -10.3, -9.3], "ωB97M-V": [-11.6, -10.2, -9.2], "spread": [3.1, 2.3, 2.0]}, "log10_rate_per_site_per_second_if_it_were_the_only_reaction": {"r²SCAN+rVV10": [-7.8, -6.3, -5.3], "rev-vdW-DF2": [-10.5, -8.4, -7.0], "optB88-vdW": [-7.8, -6.3, -5.3], "HSE06-D3(BJ)": [-7.6, -6.2, -5.2], "ωB97M-V": [-7.4, -6.0, -5.1], "spread": [3.1, 2.4, 1.9]}}, {"equation": "O–[C₃H₉Si]* + MoO₂Cl₂ → O–MoOCl₂(O[C₃H₉Si])*, where the inhibitor's group is in square brackets", "note": "By r²SCAN+rVV10 at 400 °C its product mostly falls back, so its rate rests on the assumed further step, and would be higher if that is quicker.", "vibrations": "calculated and estimated", "over_its_transition_state_from_the_bound_molecule": {"log10_prefactor_per_second_at_400_C": 11.9, "log10_rate_constant_per_second": {"r²SCAN+rVV10": [-1.4, 1.6, 3.5], "rev-vdW-DF2": [-2.5, 0.7, 2.7], "optB88-vdW": [-2.3, 0.9, 2.9], "HSE06-D3(BJ)": [-3.4, 0.0, 2.2], "ωB97M-V": [-2.0, 1.1, 3.1], "spread": [2.0, 1.6, 1.3]}}, "log10_rate_per_site_per_second_if_it_were_the_only_reaction": {"r²SCAN+rVV10": [-11.0, -11.4, -11.8], "rev-vdW-DF2": [-13.1, -13.2, -13.3], "optB88-vdW": [-11.0, -11.6, -12.0], "HSE06-D3(BJ)": [-11.4, -11.5, -11.9], "ωB97M-V": [-11.6, -12.0, -12.4], "spread": [2.1, 1.8, 1.5]}}]}}, "on_the_layer_with_one_molecule_missing": {"the_layer_alone": {"room_above_the_roomiest_site_Å": 4.3, "gap_eV": {"r²SCAN+rVV10": 5.64, "HSE06-D3(BJ)": 6.53}, "band_edges_from_the_vacuum_eV": {"r²SCAN+rVV10": {"highest_filled": -7.07, "lowest_empty": -1.43}, "HSE06-D3(BJ)": {"highest_filled": -7.71, "lowest_empty": -1.18}}, "dipole_e_Å": -0.1}, "binding": {"value": {"quantity": "adsorption energy of the whole precursor, which is negative where it binds", "eV": {"r²SCAN+rVV10": -0.51, "HSE06-D3(BJ)": -0.57, "optB88-vdW": -0.53, "rev-vdW-DF2": -0.35, "ωB97M-V": -0.51}, "agreement": "The slab's 5 methods with dispersion agree on the sign, and span 0.22 eV, or 43% of r²SCAN+rVV10's value."}, "held_by": "bonding of its Mo to the face's O", "shortest_distances_Å": {"its Mo to the face's O": 2.41}, "height_of_its_Mo_above_the_undisturbed_layer's_highest_heavy_atom_Å": 0.1, "bader_charge_of_the_bound_molecule_e": -0.07}, "reactions": [{"sort": "exchange of its Cl with the face's O–H", "equation": "O–H* + MoO₂Cl₂ → O–MoO₂Cl* + HCl", "outcome": "DFT converged a saddle. On the way in between the inhibitors, the potential found no hump that lay above both its own top of the reaction and a level 1.1 eV under the gas.", "doubts": ["Some of these results are doubtful; see the notes after them."], "values": [{"quantity": "energy of the saddle, from the layer and the gas apart", "eV": {"r²SCAN+rVV10": 0.29, "HSE06-D3(BJ)": 0.24, "optB88-vdW": 0.21, "rev-vdW-DF2": 0.39, "ωB97M-V": 0.36}, "agreement": "The slab's 5 methods with dispersion agree on the sign, and span 0.18 eV, or 62% of r²SCAN+rVV10's value."}, {"quantity": "barrier, from the bound precursor to the saddle", "eV": {"r²SCAN+rVV10": 0.8, "HSE06-D3(BJ)": 0.81, "optB88-vdW": 0.74, "rev-vdW-DF2": 0.74, "ωB97M-V": 0.87}, "agreement": "The slab's 5 methods with dispersion span 0.13 eV, or 16% of r²SCAN+rVV10's value."}, {"quantity": "reaction energy with all the products on the surface, from the layer and the gas apart", "eV": {"r²SCAN+rVV10": -0.29, "HSE06-D3(BJ)": -0.38, "optB88-vdW": -0.4, "rev-vdW-DF2": -0.18, "ωB97M-V": -0.31}, "agreement": "The slab's 5 methods with dispersion agree on the sign, and span 0.22 eV, or 76% of r²SCAN+rVV10's value."}, {"quantity": "reaction energy with its last product in the gas, from the layer and the gas apart", "eV": {"r²SCAN+rVV10": 0.21, "HSE06-D3(BJ)": 0.07, "optB88-vdW": 0.09, "rev-vdW-DF2": 0.23, "ωB97M-V": 0.12}, "agreement": "The slab's 5 methods with dispersion agree on the sign, and span 0.16 eV, or 76% of r²SCAN+rVV10's value."}], "states": [{"state": "the reaction's top", "energy_eV": 0.29, "lengths_Å": {"H98–Cl142": 1.47, "Mo138–O97": 2.02, "O97–H98": 1.32, "Mo138–Cl142": 2.77}, "height_of_its_Mo_above_the_undisturbed_layer's_highest_heavy_atom_Å": -0.5, "bonded_neighbours_Å": {"O97": "Si79 1.65, Mo138 2.02", "H98": "Cl142 1.47", "Mo138": "O140 1.67, O139 1.68, O97 2.02, Cl141 2.27, Cl142 2.77", "Cl142": "H98 1.47, Mo138 2.77"}, "bader_charges_e": {"O97": -1.41, "H98": 0.52, "Mo138": 2.56, "Cl142": -0.55}, "gap_eV": {"r²SCAN+rVV10": 3.09, "HSE06-D3(BJ)": 4.11}, "dipole_e_Å": -0.4}, {"state": "the products on the surface", "energy_eV": -0.29, "lengths_Å": {"H98–Cl142": 1.32, "Mo138–O97": 1.91, "O97–H98": 2.65, "Mo138–Cl142": 3.31}, "height_of_its_Mo_above_the_undisturbed_layer's_highest_heavy_atom_Å": -0.7, "bonded_neighbours_Å": {"O97": "Si79 1.63, Mo138 1.91", "H98": "Cl142 1.32", "Mo138": "O139 1.68, O140 1.68, O97 1.91, Cl141 2.26", "Cl142": "H98 1.32"}, "bader_charges_e": {"O97": -1.39, "H98": 0.39, "Mo138": 2.58, "Cl142": -0.41}, "gap_eV": {"r²SCAN+rVV10": 3.52, "HSE06-D3(BJ)": 4.48}, "dipole_e_Å": -0.53}, {"state": "the surface without what leaves", "energy_eV": 0.21, "lengths_Å": {"Mo138–O97": 1.87}, "height_of_its_Mo_above_the_undisturbed_layer's_highest_heavy_atom_Å": -0.2, "bonded_neighbours_Å": {"O97": "Si79 1.64, Mo138 1.87", "Mo138": "O140 1.68, O139 1.68, O97 1.87, Cl141 2.26"}, "bader_charges_e": {"O97": -1.36, "Mo138": 2.58}, "gap_eV": {"r²SCAN+rVV10": 3.38, "HSE06-D3(BJ)": 4.33}, "dipole_e_Å": -0.33}], "positions_Å": {"the reaction's top": "Si79 11.22 6.66 14.88; O97 11.41 5.61 16.13; H98 10.44 5.25 16.95; Mo138 12.64 5.92 17.71; O139 14.06 6.06 16.82; O140 12.40 7.43 18.39; Cl141 13.30 4.55 19.39; Cl142 10.09 5.07 18.37"}, "notes_on_the_results": {"doubts": ["Its product is a lower form that another search met, perhaps at another place, and no path to that form was searched."]}}, {"sort": "an attack across the Si–O bond that anchors the inhibitor", "equation": "O–[C₃H₉Si]* + MoO₂Cl₂ → O–MoO₂Cl* + [C₃H₉Si]Cl"}], "rates": {"celsius": [250, 400, 550], "gas_pressure_Pa": 10, "log10_collisions_with_a_site_per_second": [4.2, 4.2, 4.1], "the_whole_molecule": {"vibrations": "estimated", "entropy_of_adsorption_J_per_mol_K_at_400_C_and_1_bar": -178, "desorption": {"log10_rate_constant_per_second": {"r²SCAN+rVV10": [12.3, "at once", "at once"], "rev-vdW-DF2": ["at once", "at once", "at once"], "optB88-vdW": [12.1, "at once", "at once"], "HSE06-D3(BJ)": [11.8, 13.0, "at once"], "ωB97M-V": [12.4, "at once", "at once"]}}, "log10_share_of_sites_taken_if_it_did_not_react": {"r²SCAN+rVV10": [-8.1, -9.3, -10.0], "rev-vdW-DF2": [-9.7, -10.5, -11.0], "optB88-vdW": [-7.9, -9.1, -9.9], "HSE06-D3(BJ)": [-7.5, -8.8, -9.6], "ωB97M-V": [-8.2, -9.3, -10.0], "spread": [2.2, 1.7, 1.4]}}, "reactions": [{"equation": "O–H* + MoO₂Cl₂ → O–MoO₂Cl* + HCl", "vibrations": "calculated and estimated", "over_its_transition_state_from_the_bound_molecule": {"log10_prefactor_per_second_at_400_C": 13.2, "arrhenius_activation_energy_eV_at_400_C": {"r²SCAN+rVV10": 0.81, "rev-vdW-DF2": 0.75, "optB88-vdW": 0.75, "HSE06-D3(BJ)": 0.81, "ωB97M-V": 0.87}, "log10_rate_constant_per_second": {"r²SCAN+rVV10": [5.5, 7.2, 8.3], "rev-vdW-DF2": [6.0, 7.6, 8.6], "optB88-vdW": [6.1, 7.6, 8.7], "HSE06-D3(BJ)": [5.4, 7.1, 8.3], "ωB97M-V": [4.8, 6.7, 7.9], "spread": [1.3, 0.9, 0.8]}}, "log10_reverse_rate_constant_per_second": {"r²SCAN+rVV10": [7.2, 8.5, 9.4], "rev-vdW-DF2": [7.3, 8.6, 9.4], "optB88-vdW": [6.9, 8.3, 9.2], "HSE06-D3(BJ)": [6.8, 8.2, 9.1], "ωB97M-V": [6.3, 7.8, 8.8], "spread": [1.0, 0.8, 0.6]}, "log10_chance_that_a_colliding_molecule_reacts_before_it_leaves": {"r²SCAN+rVV10": [-6.9, -6.3, -5.8], "rev-vdW-DF2": [-7.8, -7.0, -6.4], "optB88-vdW": [-6.1, -5.6, -5.3], "HSE06-D3(BJ)": [-6.3, -5.8, -5.5], "ωB97M-V": [-7.6, -6.8, -6.3], "spread": [1.7, 1.4, 1.1]}, "log10_rate_per_site_per_second_if_it_were_the_only_reaction": {"r²SCAN+rVV10": [-2.7, -2.1, -1.7], "rev-vdW-DF2": [-3.6, -2.9, -2.3], "optB88-vdW": [-1.9, -1.5, -1.2], "HSE06-D3(BJ)": [-2.1, -1.7, -1.4], "ωB97M-V": [-3.3, -2.6, -2.1], "spread": [1.7, 1.4, 1.1]}}, {"equation": "O–[C₃H₉Si]* + MoO₂Cl₂ → O–MoO₂Cl* + [C₃H₉Si]Cl, where the inhibitor's group is in square brackets", "vibrations": "estimated", "over_its_transition_state_from_the_bound_molecule": {"log10_prefactor_per_second_at_400_C": 13.2, "log10_rate_constant_per_second": {"r²SCAN+rVV10": [-1.1, 2.1, 4.1], "rev-vdW-DF2": [-1.6, 1.7, 3.8], "optB88-vdW": [-1.0, 2.2, 4.2], "HSE06-D3(BJ)": [-2.1, 1.3, 3.5], "ωB97M-V": [-0.1, 2.9, 4.8], "spread": [2.0, 1.6, 1.3]}}, "log10_rate_per_site_per_second_if_it_were_the_only_reaction": {"r²SCAN+rVV10": [-9.2, -7.2, -5.9], "rev-vdW-DF2": [-11.3, -8.8, -7.2], "optB88-vdW": [-8.9, -7.0, -5.7], "HSE06-D3(BJ)": [-9.6, -7.5, -6.1], "ωB97M-V": [-8.2, -6.4, -5.3], "spread": [3.1, 2.4, 1.9]}}]}}, "run_times": ["annealing of the layer with the learned potential PET-MAD and D3(BJ), 2 runs (137 to 149 atoms): 374 to 556 s each on 16 vCPUs (AMD EPYC).", "search for the precursor's poses on the layer with the learned potential PET-MAD and D3(BJ), 2 runs (142 to 154 atoms): 698 to 809 s each on 16 vCPUs (AMD EPYC, Intel Xeon).", "search for the precursor's reaction in the layer with the learned potential PET-MAD and D3(BJ), 4 runs (142 to 154 atoms): 1,904 to 2,881 s each on 16 vCPUs (AMD EPYC, Intel Xeon).", "r²SCAN+rVV10 relaxation of a molecule in the DFT code, with the learned potential PET-MAD choosing the steps, 3 runs (2 to 14 atoms): 15 to 43 s each on 8 vCPUs (AMD EPYC).", "r²SCAN+rVV10 single point of a molecule in the DFT code, with a search for lower electronic states, 3 runs (2 to 14 atoms): 16 to 54 s each on 8 vCPUs (AMD EPYC).", "r²SCAN+rVV10 relaxation, with the learned potential PET-MAD choosing the steps, 20 runs (128 to 154 atoms): 27 to 85 s each on 16 vCPUs (AMD EPYC, Intel Xeon).", "anneals by molecular dynamics, and relaxations with a learned potential, and not DFT, 7 runs (142 to 154 atoms): 37 to 196 s each on one shared H100.", "r²SCAN+rVV10 single point, with a search for lower electronic states, 16 runs (128 to 154 atoms): 84 to 154 s each on 16 vCPUs (AMD EPYC, Intel Xeon).", "r²SCAN+rVV10 search for a saddle in the DFT code, with the learned potential PET-MAD choosing the steps, 6 runs (142 to 154 atoms): 78 to 135 s each on 16 vCPUs (AMD EPYC).", "rev-vdW-DF2 single point, with a search for lower electronic states, 3 runs (137 to 149 atoms): 41 to 65 s each on 16 vCPUs (AMD EPYC).", "optB88-vdW single point, with a search for lower electronic states, 3 runs (137 to 149 atoms): 66 to 97 s each on 16 vCPUs (Intel Xeon).", "HSE06-D3(BJ) single point, with a search for lower electronic states, 2 runs (137 to 149 atoms): 13 to 16 s each on one H200.", "ωB97M-V single point, with a search for lower electronic states (149 atoms): 30 s on one H100.", "rev-vdW-DF2 single point of a molecule in the DFT code, with a search for lower electronic states, 3 runs (2 to 14 atoms): 15 to 36 s each on 8 vCPUs (AMD EPYC).", "optB88-vdW single point of a molecule in the DFT code, with a search for lower electronic states, 3 runs (2 to 14 atoms): 11 to 37 s each on 8 vCPUs (AMD EPYC).", "HSE06-D3(BJ) single point of a molecule in the DFT code, with a search for lower electronic states, 3 runs (2 to 14 atoms): 14 to 46 s each on 8 vCPUs (AMD EPYC).", "ωB97M-V single point of a molecule in the DFT code, with a search for lower electronic states, 3 runs (2 to 14 atoms): 35 to 116 s each on 8 vCPUs (AMD EPYC).", "rev-vdW-DF2 single points on 6 structures in the DFT code, with a search for lower electronic states (154 atoms): 417 s on 16 vCPUs (AMD EPYC).", "optB88-vdW single points on 6 structures in the DFT code, with a search for lower electronic states (154 atoms): 327 s on 16 vCPUs (AMD EPYC).", "HSE06-D3(BJ) single points on 6 structures in the DFT code, with a search for lower electronic states (154 atoms): 73 s on one H200.", "ωB97M-V single points on 6 structures in the DFT code, with a search for lower electronic states (154 atoms): 168 s on one H200.", "r²SCAN+rVV10 force constants by finite differences in the DFT code, 7 runs (137 to 154 atoms): 153 to 1,052 s each on 16 vCPUs (AMD EPYC, Intel Xeon).", "r²SCAN+rVV10 force constants by finite differences in the DFT code (5 atoms): 143 s on 8 vCPUs (AMD EPYC).", "ωB97M-V single point, with a search for lower electronic states (137 atoms): 24 s on one H200.", "rev-vdW-DF2 single points on 7 structures in the DFT code, with a search for lower electronic states (142 atoms): 456 s on 16 vCPUs (AMD EPYC).", "optB88-vdW single points on 7 structures in the DFT code, with a search for lower electronic states (142 atoms): 381 s on 16 vCPUs (AMD EPYC).", "HSE06-D3(BJ) single points on 7 structures in the DFT code, with a search for lower electronic states (142 atoms): 108 s on one H200.", "ωB97M-V single points on 7 structures in the DFT code, with a search for lower electronic states (142 atoms): 219 s on one H200.", "HSE06-D3(BJ) single point, with a search for lower electronic states (142 atoms): 218 s on 16 vCPUs (AMD EPYC).", "ωB97M-V single point, with a search for lower electronic states (142 atoms): 1,250 s on 16 vCPUs (Intel Xeon)."]}